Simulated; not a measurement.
{"formula": "TiAgB", "space_group": "P-3m1", "property": "optical response and colour of a metal", "method": {"name": "r²SCAN", "program": "dft", "known_error": "In our tests on 21 metals, its reflectance near 633 nm missed the measured one by 4 percentage points in the median, but by 19 to 28 in copper, TiN and AuAl₂, and in an earlier test by 38 in VN."}, "notes": ["The spectrum is that of independent particles, without local fields or spin–orbit coupling. The free electrons' damping isn't calculated, but taken as 0.1 eV. The transitions between bands are smeared by 0.1 eV, and their lifetimes, which would smooth peaks and dips, are left out.", "A reflectance is a flat surface's at normal incidence, and the colour is that of its mirror reflection in daylight. They and ε are means over polarisations. The film is free-standing and has that mean ε, and the sunlight is AM1.5G. The sphere is far smaller than the wavelength, and a value for a range is a mean over photon energy. The dip is the lowest clear local minimum from 390 to 750 nm, and its place is only rough.", "r²SCAN puts the filled d bands of Ag too high, so any transitions from them begin too low, in a true metal by some tenths of an eV.", "The lowest plasmon is taken as the first energy at which ε₁ rises through zero with an ε₂ under 2, or under 5 if that zero is sharp. The strongest peak of energy loss can lie far higher. Over 8 eV ε₁ often grazes zero, so the plasmon can be many eV wide, and another zero could have counted. Its energy hasn't been tested against measurement."], "values": {"unscreened_plasma_energy_of_free_electrons_eV": 2.49, "least_unscreened_plasma_energy_over_polarisations_eV": 1.84, "polarisation_of_plasmon_and_onset": "across c", "lowest_plasmon_eV": 10.18, "interband_onset_eV": null, "reflectance_percent": {"450 nm": 36, "550 nm": 46, "633 nm": 57, "650 nm": 60}, "permittivity_at_633_nm": {"ε1": -6.7, "ε2": 12}, "dip_in_reflectance": {"wavelength_nm": 460, "reflectance_percent": 36}, "interband_ε2": {"0.5 eV": 83, "0.75 eV": 84, "1 eV": 50, "1.25 eV": 35, "1.5 eV": 26, "2 eV": 11, "3 eV": 12, "5 eV": 8.1}, "plasmonic_quality_−ε1/ε2_at_633_nm": 0.56, "colour_CIELAB": {"L*": 75, "a*": 3, "b*": 10, "C*": 11}, "sunlight_absorbed_by_an_opaque_piece_percent": 40, "daylight_through_a_10_nm_film_percent": 38, "width_of_hyperbolic_range_eV": 0.0, "absorption_of_a_small_sphere_in_water_um2_per_um3": {"400 to 700 nm": 20, "700 to 1350 nm": 4.5}, "mean_interband_ε2_from_800_to_2500_nm": 58}, "structure": {"cell": {"a": 3.009, "c": 10.048}, "sites": [["Ti", "2c", 0, 0, 0.1546], ["Ag", "2d", "1/3", "2/3", 0.3831], ["B", "2d", "1/3", "2/3", 0.9989]], "relaxed_in": "r²SCAN", "starting_structure": "a calculated one from the Alexandria database"}, "ground_state": {"method": "r²SCAN", "program": "dft", "energy_above_hull_meV_per_atom": 77, "magnetic_order": "none"}, "notes_on_the_results": {"notes": ["The free electrons' plasma energy is 2.49 eV (2.8 across c and 1.8 along c). The plasmon is given for light polarised across c, where the crystal conducts best. That polarisation's ε₁ first rises through zero at 0.25 eV, but with an ε₂ of 169 that is too damped to count as a plasmon. The lowest zero that is sharp, or has little loss, is the plasmon at 10.18 eV. By axis, the lowest plasmons are: none under 8 eV (a zero at 0.25 eV is too damped) across c and 6.85 eV (a zero at 0.21 eV is too damped) along c.", "Up to 8 eV, the mean ε₂ of the transitions between bands has local peaks of 125 at 0.6 eV, 13 at 3.3 eV and 10 at 5.4 eV. For light polarised across c, the ε₂ of the transitions between bands is already over 1 at 0.3 eV, the lowest energy that is looked at, so no onset is given. A clear window, in which it stays under 1 just above the plasmon, is looked for only where the plasmon lies under 5 eV.", "At 633 nm, by axis, ε is −9.4 + 14i across c and −1.3 + 8.5i along c. Depending on the polarisation, it reflects 64% across c and 43% along c, a contrast of 22 points by the unrounded values.", "Between 0.5 and 5 eV, a small sphere of it in water absorbs with its most prominent peak at 2.60 eV, where its cross-section for each volume is 27 μm² per μm³ and ε is −1.0 + 8.5i for the polarisation that absorbs most. By 5 eV that cross-section has risen further, to 51. The sphere's plasmon needs ε₁ near −3.5 and a small ε₂.", "From 3.34 eV to 4.79 eV, ε₁ is negative for one polarisation and positive for another, and that is the widest of several such stretches. But to count as hyperbolic it has to be larger in size than ε₂ in both, and no such range is 0.05 eV wide. Within that stretch it comes nearest at 4.08 eV, where ε is −2.2 + 8.7i across c and 2.3 + 8.2i along c."]}, "run_times": {"this_property": ["r²SCAN single point with independent-particle optics (6 atoms, 980 k-points, 71 bands, k·p interpolation between the k-points): 60 s on 4 vCPUs (Intel Xeon)."]}}